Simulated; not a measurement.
{"series": "Films of IrAl (CsCl type) with diffuse faces", "what_changes": "the face and the current's direction", "about": "These values are gathered from the members' own records, and the series may have further members that aren't given here. A pair of members is compared in the methods that have both. The methods disagree on it if two put it in opposite orders, each by more than any stated margin, and it's otherwise too close to tell if one is within that margin. Signs are counted likewise. A percentage is null where the mean size is within the margin. Agreement between methods doesn't show that they're right.", "quantities": [{"quantity": "the resistivity at 10 nm and 295 K, in µΩ cm", "methods_and_checks": ["Plane-wave PAW DFT, on perfect crystals, each at its functional's own 0 K lattice. Each film or square line is a flawless single crystal at 295 K, with the bulk's bands, and with walls that are assumed to scatter every electron diffusely. Grain boundaries, liners, surface states and confinement are left out, so the narrowest widths only show that model's limit. It's solved in the relaxation-time approximation, in which each state takes the transport time of the nearest patch of the Fermi surface in the bulk's full Boltzmann solution for scattering by phonons. A mean is over 192 evenly spread orientations, as for long grains in series. This model passed its lab check on elemental metals' films. With diffuse faces the main method differed from 16 measured rises in resistivity of thin single-crystal films, of 6 elemental metals and nearly all from one laboratory, by 39% on average (12 too low), where our limit for passing is 50%, and gave about half of the one magnet's. It differed from 12 less certain values by a factor of 1.5 on average. An earlier study of this model missed a stricter limit on more films. Lines are unchecked. No compound has a firm check. The indices count a conventional cell whose a, b and c are 2.99, 2.99 and 2.99 Å."], "members": [{"member": "(001), with the current along [100]", "r²SCAN": 21.4, "PBEsol": 20.6, "RPBE": 21.4, "r²SCAN with spin–orbit coupling": 22.7}, {"member": "(001), with the current at right angles to [100]", "r²SCAN": 21.4, "PBEsol": 20.6, "RPBE": 21.4, "r²SCAN with spin–orbit coupling": 22.7}, {"member": "(110), with the current along [001]", "r²SCAN": 12.0, "PBEsol": 11.6, "RPBE": 12.4, "r²SCAN with spin–orbit coupling": 14.4}, {"member": "(110), with the current at right angles to [001]", "r²SCAN": 15.1, "PBEsol": 14.6, "RPBE": 15.1, "r²SCAN with spin–orbit coupling": 17.7}, {"member": "(111), with the current along [10-1]", "r²SCAN": 16.4, "PBEsol": 16.0, "RPBE": 16.6, "r²SCAN with spin–orbit coupling": 18.8}, {"member": "(111), with the current at right angles to [10-1]", "r²SCAN": 16.4, "PBEsol": 16.0, "RPBE": 16.6, "r²SCAN with spin–orbit coupling": 18.8}], "agreement": {"margin": 0.2, "all methods": {"on_each_member's_sign": {"agree": 6, "disagree": 0}, "on_each_pair's_order": {"agree": 13, "disagree": 0, "too_close_to_tell": 2}}, "PBEsol against r²SCAN": {"on_each_member's_sign": {"agree": 6, "disagree": 0}, "on_each_pair's_order": {"agree": 13, "disagree": 0, "too_close_to_tell": 2}, "mean_difference": -0.55, "mean_absolute_difference_as_percent_of_the_mean_size": 3.2, "mean_absolute_difference_in_changes_between_members_as_percent_of_their_mean_size": 5.0}, "RPBE against r²SCAN": {"on_each_member's_sign": {"agree": 6, "disagree": 0}, "on_each_pair's_order": {"agree": 13, "disagree": 0, "too_close_to_tell": 2}, "mean_difference": 0.133, "mean_absolute_difference_as_percent_of_the_mean_size": 0.8, "mean_absolute_difference_in_changes_between_members_as_percent_of_their_mean_size": 4.2}, "r²SCAN with spin–orbit coupling against r²SCAN": {"on_each_member's_sign": {"agree": 6, "disagree": 0}, "on_each_pair's_order": {"agree": 13, "disagree": 0, "too_close_to_tell": 2}, "mean_difference": 2.07, "mean_absolute_difference_as_percent_of_the_mean_size": 12.1, "mean_absolute_difference_in_changes_between_members_as_percent_of_their_mean_size": 14.9}}}]}